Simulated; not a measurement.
{"formula": "Ta5V5Ge6", "space_group": "Amm2", "property": "magnetic ground state among collinear orders", "method": {"name": "r²SCAN", "program": "dft", "known_error": "On metals of V to Ni other than oxides and halides in our tests, it told rightly whether a magnet has a net moment or is an antiferromagnet in 82 of 96, made strong magnets' net moments 14% too large on average, and gave moments to 13 of 22 that have no magnetic order. Its competing phases and elements may have used any of our builds. Put on one zero, their energies agreed within 0.13 meV per atom in nine of ten, but about one magnetic run in fifty ended in another state."}, "notes": ["The moments are spins alone, and a site's is that within a sphere whose radius is about 0.4 of its atom's shortest bond.", "A label such as Ta3 counts that element's sites, in the structure's order.", "The values with spin–orbit coupling rest on a further run, with no atom moved and the spins started along c. All the others leave it out.", "Plain r²SCAN's moments in the antiferromagnetic metals that we tested were about right where the measured ones are large, but 1 to 2 μB too high where those are about 2 μB or less. Plain r²SCAN also gives moments, small or large, to many metals that have no magnetic order."], "caution": "Some of these results are doubtful; see the notes after them.", "values": {"magnetic_order": "antiferromagnetic", "kind_of_order_is_decided_in_this_method": true, "net_moment_μB_per_formula_unit": 0.0, "site_moments_μB": {"Ta3": [0.03, -0.03], "V1": [1.48, -1.48], "V2": [0.1, -0.1]}, "with_spin_orbit": {"sizes_of_spin_moments_μB": {"V": {"from": 0.09, "to": 1.47}}}, "without_it_on_the_same_k_points": {"sizes_of_spin_moments_μB": {"V": {"from": 0.09, "to": 1.48}}}, "list_of_orders": [{"order": "the ground state's order (spins opposed in all of the V1–V1 pairs at 5.01 Å and none at 7.46 Å)", "energy_meV_per_magnetic_atom": -10.1}, {"order": "spins opposed in all of the V1–V1 pairs at 5.01 Å and 2/3 at 7.46 Å", "energy_meV_per_magnetic_atom": -3.8}, {"order": "parallel spins", "energy_meV_per_magnetic_atom": 0}, {"order": "spins opposed in none of the V1–V1 pairs at 5.01 Å and 2/3 at 7.46 Å", "energy_meV_per_magnetic_atom": 13.4}]}, "structure": {"cell": {"a": 5.012, "b": 12.933, "c": 7.461}, "sites": [["Ta", "2a", 0, 0, 0], ["Ta", "4d", 0, 0.1125, 0.3358], ["Ta", "4e", 0.5, 0.127, 0.0926], ["V", "2b", 0.5, 0, 0.4765], ["V", "8f", 0.2538, 0.1683, 0.7257], ["Ge", "2a", 0, 0, 0.6309], ["Ge", "2b", 0.5, 0, 0.8186], ["Ge", "4d", 0, 0.2047, 0.0194], ["Ge", "4e", 0.5, 0.1917, 0.4222]], "relaxed_in": "r²SCAN", "starting_structure": "a calculated one from the Alexandria database"}, "ground_state": {"method": "r²SCAN", "program": "dft", "energy_above_hull_meV_per_atom": 11}, "notes_on_the_results": {"notes": ["By their coarse meshes of k-points, the list's energies can be several meV off.", "Spins are opposed in all of the V1–V1 pairs at 5.01 Å. The spins form alternating (100) layers, 5.0 Å apart.", "This is the lowest state found from seven collinear starts. The list's distances and energies, per magnetic atom, are from rougher runs with fewer k-points, on the structure relaxed from parallel spins. With the two compared states relaxed and with the full k-points, this state lies 10.1 meV per magnetic atom below parallel spins. The list leaves out the state without moments, which lies at +113. The atoms that count as magnetic here are 1/5 of the V."]}}